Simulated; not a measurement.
{"formula": "RbLiPu2Br8", "space_group": "P2/m", "property": "band gap", "method": {"name": "HSE06, without phonons or spin–orbit coupling", "program": "dft", "known_error": "We have no test on such magnets, and in our tests on four magnetic dioxides of actinides HSE06 missed the measured gap by 0.3 eV on average."}, "notes": ["Spin–orbit coupling, which is left out, splits a partly filled f shell, and may change this gap markedly.", "Coordinates of k are in the reciprocal axes of the conventional cell.", "The remaining notes are on the crystal's structure and ground state.", "A partly filled 5f shell has several states in r²SCAN, and a calculation can end in one that is up to 0.1 eV per atom above the lowest, with another gap and another ranking of the magnetic orders.", "r²SCAN puts the filled 5f levels of plutonium too high and the empty ones too low, so the real gap may be much wider than r²SCAN's, as it was by 1.5 to 2 eV in our tests of three dioxides.", "r²SCAN+rVV10 can choose the wrong magnetic order, or give one to a crystal that really has none."], "caution": "The crystal's structure or ground state is in some doubt; see the notes after the results.", "structure": {"cell": {"a": 6.731, "b": 8.979, "c": 6.898, "beta": 94.71}, "sites": [["Rb", "1a", 0, 0, 0], ["Li", "1b", 0, 0.5, 0], ["Pu", "2l", 0.5, 0.2605, 0.5], ["Br", "2m", 0.2721, 0, 0.6169], ["Br", "2n", 0.2612, 0.5, 0.6465], ["Br", "4o", 0.2544, 0.2892, 0.1517]], "relaxed_in": "r²SCAN+rVV10", "starting_structure": "a calculated one from the Alexandria database"}, "values": {"band_gap_eV": 3.06, "gap_type": "direct", "valence_top_at": "Γ", "conduction_bottom_at": "Γ", "least_direct_gap_eV": 3.06, "band_gap_with_spin_orbit_eV": null}, "ground_state": {"method": "r²SCAN+rVV10", "program": "dft", "energy_above_hull_meV_per_atom": 88, "band_gap_eV": 0.9, "band_gap_with_spin_orbit_eV": 0.69, "magnetic_order": "ferromagnetic", "kind_of_order_is_decided_in_this_method": false}, "notes_on_the_results": {"notes": ["Both edges belong to the majority spin.", "The conduction bands are as low at the zone-boundary point k = (0.5, 0, 0), to within 0.01 eV.", "HSE06 with spin–orbit coupling isn't set up here for magnets. The change that the coupling makes in r²SCAN+rVV10 would leave a gap of 2.85 eV, but what it does to this partly filled shell there needn't hold in HSE06.", "The remaining notes are on the crystal's structure and ground state.", "The ground state's moments on plutonium are the spins alone, without the orbital moments that spin–orbit coupling brings. The real moments on plutonium, and their order, may be quite different, or they may vanish.", "The magnetic order is undecided, since the lowest states are too close to rank with confidence.", "The gap depends on the order: in r²SCAN+rVV10 and on the same k-points, another state, with opposed spins and no net moment, has a gap that is 0.11 eV wider."]}, "run_times": {"this_property": ["HSE06 single point with band energies, 2 runs (12 atoms, 20 k-points, bands at 8 k-points, spin-polarised): 4.5 to 17 min each on 16 vCPUs (AMD EPYC).", "PBEsol+U single point, 2 runs (12 atoms, 8 k-points, spin-polarised): 9 to 13 s each on 4 vCPUs (AMD EPYC).", "PBEsol+U search for the lowest filling of the orbitals (12 atoms, 8 k-points, spin-polarised, light settings): 79 s on 4 vCPUs (AMD EPYC).", "Together these used 6.0 vCPU-hours."]}}